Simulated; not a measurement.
{"property": "core-level binding energies and their shifts (XPS)", "surface": "bare Mo(110)", "species": "Ta(NMe2)5 (pentakis(dimethylamido)tantalum), adsorbed whole. Its Ta is bonded to 4 Mo of the surface; 3 of its N are each bonded to 1 Mo of the surface; 1 of its H is bonded to 1 Mo of the surface; 1 of its C is bonded to 1 Mo of the surface.", "structure_from": "r²SCAN+rVV10 in our DFT code relaxed it, after a search with a learned potential. It's the lowest structure found in which the adsorbate stays whole, but the search also met a lower product of a reaction. In that functional it lies at -2.59 eV from the clean slab and the free adsorbate.", "series": ["Core levels after adsorption of compounds of Ta on bare Mo(110), changing the ligands", "Core levels after adsorption of Ta(NMe2)5 on the close-packed faces of bare metals, changing the metal", "Core levels after adsorption of Ta(NMe2)5 on the metals, nitrides and oxides that meet in selective deposition, changing the surface"], "slab": "The slab was cut from the bulk crystal, with 4 atomic layers. The lowest 2 are held at the bulk's places. Here its cell has 64 Mo, Ta, 10 C, 5 N and 30 H in all, on 1.12 nm², which makes 0.89 of the added species per nm².", "definition": "A binding energy is the energy that takes one electron out of that atom's core shell, with the other electrons relaxed and the nuclei held, as in the main line of an X-ray photoelectron spectrum (XPS). It counts from the Fermi level. For a shift from a gas, the clean face's work function is added. A shift is this line less the other, so that a positive one is a higher binding energy. Its initial-state part is the change in the depth of the shell's Kohn–Sham level without a hole, and its final-state part is the rest, which is negative where the hole is better screened. Satellites, multiplets and vibrations are left out.", "method": "Plane-wave PAW DFT in VASP 6.6.1, in r²SCAN, RPBE and PBEsol, all on that one structure, with a cutoff of 450 eV, real-space projectors, Gaussian smearing of 0.15 eV, a Γ-centred 3×3 mesh, and the Coulomb kernel cut off across the vacuum. The PAW files are Mo_sv, Ta_pv, C, N_GW and H. Each energy is the difference of two self-consistent total energies, with and without the hole (ΔSCF). The hole is spherical and has no spin, and the rest of the core is frozen. The runs have no spin. The electron goes to the Fermi level. Our own classical correction, for a charge and its mirror image with the calculated dipole, takes out the repulsion of the hole's periodic images. Charges are Bader's, from critic2, and count the hole's own. They're only a rough guide to a shift, since a hole makes its atom's basin swell, and the border between two atoms of one element moves easily. So a species' gain of Bader electrons overstates what the hole draws from the slab, most of all where its atom is bonded to the surface. A bond here is a distance within about 0.4 Å of the sum of two covalent radii.", "scale": "The calculation gives only differences, so each functional is made to match one measured line of each element, which no shift depends on: Ta 4f7/2 at 21.6 eV from the Fermi level in tantalum (as given by the X-Ray Data Booklet); N 1s at 405.52 eV in NH3 gas (as given by Jana and Herbert, 2023); C 1s at 290.84 eV in CH4 gas (as given by Wang and Chong, 2025); Mo 3d5/2 at 227.9 eV from the Fermi level in molybdenum (as given by the X-Ray Data Booklet).", "known_errors": "Our lab check was on faces of metals, clean and with atoms or small molecules. r²SCAN missed 19 measured shifts of the substrate's own top atoms by 0.07 eV on average, or 20% of their mean size (RPBE by 0.06 eV and PBEsol by 0.06 eV), and by 0.1 at most, and had the right sign in 15 of the 15 of 0.2 eV or more. It missed 34 binding energies by 0.20 eV on average, or 0.05% (RPBE by 0.26 eV and PBEsol by 0.27 eV), and by 0.7 at most. In a change of those from one species or surface to another it missed by 0.29 eV, or 23% of the changes' mean size. That met our own marks. It had no case like this one, with such a species on this sort of substrate, so these values' errors may be larger. A transition metal's own line in a compound is less sure: r²SCAN missed 6 measured shifts of Ti, Cr, Fe and Co between gases by 0.45 eV on average, or 18% (HSE06 by 0.30 eV). The scale of Ta is set in a metallic crystal, and carries over to other materials less well. On such scales r²SCAN's binding energies of gases were off from measurements by -0.1 to +0.1 eV for Sn, -1.2 to -0.3 eV for Ti, -1.1 to -0.3 eV for Cr, +0.3 to +0.4 eV for Fe and +0.2 to +0.9 eV for Co (at most 0.3%), and no other element was tested. A distance between such a line and another element's has that error too, and shifts between like compounds should be surer. On the molecules by which we chose the PAW files, r²SCAN's shifts differed on average from those of all-electron PySCF, whose whole core relaxes, by 0.19 eV for Ta (6%; 3 molecules; 0.07 eV in the final-state part alone), 0.04 eV for N (1%; 8 molecules; 0.02 eV in the final-state part alone), 0.05 eV for C (1%; 10 molecules; 0.03 eV in the final-state part alone) and 0.17 eV for Mo (3%; 4 molecules; 0.04 eV in the final-state part alone). In tests on Al, Cu or Ru, a line moved by 0.02 eV on average and 0.07 at most with the holes twice as far apart, at the same coverage (6 holes, in PBEsol); by 0.01 eV on average and 0.02 at most with a finer k-mesh (6 holes, in PBEsol); by 0.04 eV on average and 0.14 at most with a cutoff of 600 eV and exact projectors (6 holes, in r²SCAN). At the top of a tall species the holes' distance moved one by 0.11 eV. No thicker slab of a metal was tested. No shift of a surface species from a free molecule was checked against measurements, and such a one also has the error of the face's vacuum level. The lines are for this coverage, and include the field of the species in the other cells. In three PBEsol tests outside metals, a quarter of the coverage moved a line by 0.14 to 0.37 eV, or 14 to 27% of the species' change to the vacuum level. A line also depends on its structure: bonds 0.02 Å shorter moved one molecule's Hf 4f by 0.22 eV.", "doubts_on_the_structure": ["It counts as whole, but has 1 Ta–N bond stretched by over 18%, and so has gone part of the way to a reaction."], "substrate": {"about": "Its own lines are of a hole in a supercell of 64 atoms of the bulk crystal, at the slab's calculated lattice. The scales' crystals have lattices of their own, so even a pure metal's line can differ a little from the one that sets its scale.", "binding_energy_eV": {"Mo 3d5/2": {"r²SCAN": 227.9, "RPBE": 227.9, "PBEsol": 227.9}}, "clean_face's_work_function_eV": {"r²SCAN": 4.63, "RPBE": 4.45, "PBEsol": 4.74}, "work_function_with_the_species_in_r²SCAN_eV": 3.02}, "lines": [{"line": "Ta 4f7/2", "atom": "Ta1", "which_is": "Ta in Ta(NMe2)5, bonded to 5 N, and to 4 Mo of the surface", "atoms_like_it_with_itself": 1, "bond_lengths_ang": {"N": [2.05, 2.07, 2.19, 2.25, 2.51], "surface Mo": [2.87, 2.93, 3.07, 3.41]}, "height_over_the_clean_face's_outermost_heavy_atom_ang": 2.6, "binding_energy_eV": {"r²SCAN": 23.83, "RPBE": 23.63, "PBEsol": 23.55}, "shifts": [{"from": "free Ta(NMe2)5's Ta bonded to 5 N", "eV": {"r²SCAN": -0.91, "RPBE": -0.93, "PBEsol": -0.6}, "initial-state_part_in_r²SCAN_eV": 1.72, "final-state_part_in_r²SCAN_eV": -2.63}], "in_r²SCAN": {"bader_charge_without_and_with_the_hole_e": [2.08, 1.54], "species'_gain_of_bader_electrons_with_the_hole": 1.22, "correction_for_the_hole's_images_already_included_eV": 0.0}}, {"line": "N 1s", "atom": "N2", "which_is": "N in Ta(NMe2)5, bonded to 2 C and Ta, and to Mo of the surface", "atoms_like_it_with_itself": 3, "bond_lengths_ang": {"C": [1.46, 1.46], "Ta": [2.19], "surface Mo": [2.3]}, "height_over_the_clean_face's_outermost_heavy_atom_ang": 2.4, "binding_energy_eV": {"r²SCAN": 398.55, "RPBE": 398.56, "PBEsol": 398.7}, "shifts": [{"from": "free Ta(NMe2)5's N bonded to 2 C and Ta (the mean of 5 such atoms, at 402.88 eV in r²SCAN, which lie from 402.74 to 403.32)", "eV": {"r²SCAN": 0.3, "RPBE": 0.17, "PBEsol": 0.39}, "initial-state_part_in_r²SCAN_eV": 2.4, "final-state_part_in_r²SCAN_eV": -2.1}], "in_r²SCAN": {"bader_charge_without_and_with_the_hole_e": [-1.26, -1.21], "species'_gain_of_bader_electrons_with_the_hole": 0.69, "range_of_the_like_atoms'_initial-state_shifts_from_this_one_eV": [-0.07, 0.02], "correction_for_the_hole's_images_already_included_eV": 0.0}}, {"line": "C 1s", "atom": "C3", "which_is": "C in Ta(NMe2)5, bonded to 3 H and N, and to Mo of the surface", "atoms_like_it_with_itself": 1, "bond_lengths_ang": {"H": [1.1, 1.11, 1.13], "N": [1.46], "surface Mo": [2.61]}, "height_over_the_clean_face's_outermost_heavy_atom_ang": 2.5, "binding_energy_eV": {"r²SCAN": 285.41, "RPBE": 285.38, "PBEsol": 285.39}, "shifts": [{"from": "free Ta(NMe2)5's C bonded to 3 H and N", "eV": {"r²SCAN": -0.63, "RPBE": -0.76, "PBEsol": -0.52}, "initial-state_part_in_r²SCAN_eV": 2.14, "final-state_part_in_r²SCAN_eV": -2.77}], "in_r²SCAN": {"bader_charge_without_and_with_the_hole_e": [0.22, -0.83], "species'_gain_of_bader_electrons_with_the_hole": 0.66, "correction_for_the_hole's_images_already_included_eV": 0.0}}, {"line": "N 1s", "atom": "N4", "which_is": "N in Ta(NMe2)5, bonded to 2 C and Ta", "atoms_like_it_with_itself": 2, "bond_lengths_ang": {"C": [1.44, 1.45], "Ta": [2.05]}, "height_over_the_clean_face's_outermost_heavy_atom_ang": 4.5, "doubt": "With a hole in every cell the work function is under 2 eV, so the species probably draws too many electrons. In one such test, putting the holes twice as far apart cut those by 30%, and the line by 0.11 eV. The hole draws much of an electron from the slab, although it lies over 4 Å above the surface. That state may be weak in a spectrum, whose main line would then lie higher.", "binding_energy_eV": {"r²SCAN": 397.97, "RPBE": 397.99, "PBEsol": 398.16}, "shifts": [{"from": "free Ta(NMe2)5's N bonded to 2 C and Ta (the mean of 5 such atoms, at 402.88 eV in r²SCAN, which lie from 402.74 to 403.32)", "eV": {"r²SCAN": -0.29, "RPBE": -0.4, "PBEsol": -0.15}, "initial-state_part_in_r²SCAN_eV": 1.49, "final-state_part_in_r²SCAN_eV": -1.78}], "in_r²SCAN": {"bader_charge_without_and_with_the_hole_e": [-1.25, -1.18], "species'_gain_of_bader_electrons_with_the_hole": 0.87, "range_of_the_like_atoms'_initial-state_shifts_from_this_one_eV": [0.0, 0.25], "correction_for_the_hole's_images_already_included_eV": -0.08}}, {"line": "C 1s", "atom": "C5", "which_is": "C in Ta(NMe2)5, bonded to 3 H and N", "atoms_like_it_with_itself": 9, "bond_lengths_ang": {"H": [1.08, 1.1, 1.11], "N": [1.46]}, "height_over_the_clean_face's_outermost_heavy_atom_ang": 2.9, "binding_energy_eV": {"r²SCAN": 285.5, "RPBE": 285.43, "PBEsol": 285.4}, "shifts": [{"from": "free Ta(NMe2)5's C bonded to 3 H and N", "eV": {"r²SCAN": -0.54, "RPBE": -0.71, "PBEsol": -0.51}, "initial-state_part_in_r²SCAN_eV": 1.75, "final-state_part_in_r²SCAN_eV": -2.29}], "in_r²SCAN": {"bader_charge_without_and_with_the_hole_e": [0.31, -0.82], "species'_gain_of_bader_electrons_with_the_hole": 0.63, "range_of_the_like_atoms'_initial-state_shifts_from_this_one_eV": [-0.22, 0.44], "correction_for_the_hole's_images_already_included_eV": -0.01}}, {"line": "Mo 3d5/2", "atom": "Mo6", "which_is": "surface Mo bonded to H and 10 Mo, and to Ta of the species", "atoms_like_it_with_itself": 1, "bond_lengths_ang": {"H": [2.05], "Mo": "2.65 to 3.20", "species Ta": [3.41]}, "height_over_the_clean_face's_outermost_heavy_atom_ang": 0.1, "binding_energy_eV": {"r²SCAN": 227.74, "RPBE": 227.74, "PBEsol": 227.75}, "shifts": [{"from": "the substrate's own line", "eV": {"r²SCAN": -0.16, "RPBE": -0.16, "PBEsol": -0.15}, "initial-state_part_in_r²SCAN_eV": -0.07, "final-state_part_in_r²SCAN_eV": -0.09}], "in_r²SCAN": {"bader_charge_without_and_with_the_hole_e": [0.02, -0.42], "correction_for_the_hole's_images_already_included_eV": 0.0}}, {"line": "Mo 3d5/2", "atom": "Mo7", "which_is": "surface Mo bonded to 10 Mo, and to N and Ta of the species", "atoms_like_it_with_itself": 3, "bond_lengths_ang": {"Mo": "2.66 to 3.21", "species N": [2.3], "species Ta": [2.93]}, "height_over_the_clean_face's_outermost_heavy_atom_ang": 0.2, "binding_energy_eV": {"r²SCAN": 227.79, "RPBE": 227.78, "PBEsol": 227.79}, "shifts": [{"from": "the substrate's own line", "eV": {"r²SCAN": -0.1, "RPBE": -0.11, "PBEsol": -0.11}, "initial-state_part_in_r²SCAN_eV": -0.02, "final-state_part_in_r²SCAN_eV": -0.08}], "in_r²SCAN": {"bader_charge_without_and_with_the_hole_e": [0.15, -0.3], "range_of_the_like_atoms'_initial-state_shifts_from_this_one_eV": [0.0, 0.06], "correction_for_the_hole's_images_already_included_eV": 0.0}}, {"line": "Mo 3d5/2", "atom": "Mo8", "which_is": "surface Mo bonded to 10 Mo, and to C of the species", "atoms_like_it_with_itself": 1, "bond_lengths_ang": {"Mo": "2.65 to 3.17", "species C": [2.61]}, "height_over_the_clean_face's_outermost_heavy_atom_ang": 0.0, "binding_energy_eV": {"r²SCAN": 227.68, "RPBE": 227.67, "PBEsol": 227.68}, "shifts": [{"from": "the substrate's own line", "eV": {"r²SCAN": -0.22, "RPBE": -0.22, "PBEsol": -0.21}, "initial-state_part_in_r²SCAN_eV": -0.09, "final-state_part_in_r²SCAN_eV": -0.13}], "in_r²SCAN": {"bader_charge_without_and_with_the_hole_e": [0.05, -0.38], "correction_for_the_hole's_images_already_included_eV": 0.0}}], "agreement_of_the_functionals": {"shifts_whose_sign_they_agree_on": 8, "shifts_whose_sign_they_disagree_on": 0, "their_mean_span": "0.16 eV, or 40% of the shifts' mean size"}, "clean_face's_top_atoms'_binding_energies_in_r²SCAN_eV": ["Mo bonded to 10 Mo, 0.0 Å deep: 227.71", "Mo bonded to 14 Mo, 2.1 Å deep: 228.03"], "structure": {"about": "In Å, with z along the outward normal. The atoms with lines are numbered, and the rest of the species and the slab's nearest atoms follow.", "cell_ang": [[10.891, 0.0, 0.0], [-3.63, 10.268, 0.0], [0.0, 0.0, 23.0]], "atoms": ["Ta1 0.00 0.00 0.00", "N2 1.43 1.65 -0.19", "C3 -2.14 3.01 -0.11", "N4 -0.68 0.12 1.93", "C5 1.12 2.97 0.34", "Mo6 1.88 -1.33 -2.52", "Mo7 1.06 1.25 -2.43", "Mo8 -2.59 3.76 -2.57", "C 2.14 -0.77 2.13", "N 1.63 -1.01 0.78", "C 2.57 -1.86 0.13", "H 3.21 -0.51 2.10", "H 1.61 0.05 2.62", "H 2.06 -1.67 2.75", "H 2.15 -2.38 -0.78", "H 2.87 -2.72 0.75", "H 3.53 -1.36 -0.14", "C 2.86 1.47 0.06", "H 1.38 3.03 1.40", "H 0.07 3.22 0.24", "H 1.71 3.76 -0.18", "H 3.22 0.50 -0.29", "H 3.11 1.56 1.13", "H 3.44 2.29 -0.44", "C -2.45 -2.24 0.06", "N -1.04 -1.98 -0.23", "C -0.37 -3.22 0.14", "H -3.13 -1.50 -0.40", "H -2.66 -2.21 1.14", "H -2.77 -3.24 -0.29", "H 0.71 -3.13 0.17", "H -0.68 -4.07 -0.53", "H -0.70 -3.58 1.13", "C -0.87 1.35 2.68", "C -0.84 -1.00 2.84", "H -1.83 1.35 3.22", "H -0.84 2.22 2.03", "H -0.09 1.47 3.44", "H -0.22 -0.88 3.74", "H -1.88 -1.08 3.18", "H -0.54 -1.93 2.36", "C -3.09 1.02 0.46", "N -1.93 1.58 -0.26", "H -4.04 1.25 -0.08", "H -3.02 -0.04 0.60", "H -3.19 1.48 1.45", "H -3.17 3.29 -0.47", "H -2.13 3.36 0.94", "H -1.40 3.64 -0.65", "Mo -1.59 1.11 -2.37", "Mo 0.18 -4.00 -2.57", "Mo -3.53 -1.39 -2.60", "Mo -0.77 -1.39 -2.39", "Mo 3.83 1.18 -2.56", "Mo -6.22 6.29 -2.65", "Mo 2.90 -3.94 -2.64", "Mo 0.18 3.81 -2.64", "Mo -4.40 1.18 -2.60", "Mo -3.44 2.45 -4.71", "Mo -1.67 5.05 -4.73", "Mo 1.04 -2.64 -4.70", "Mo 2.86 -0.08 -4.70", "Mo -5.29 3.74 -2.61", "Mo 4.69 -1.40 -2.61", "Mo 2.91 3.79 -2.65", "Mo 1.99 2.47 -4.72", "Mo 0.15 -0.08 -4.75", "Mo -4.36 5.03 -4.72", "Mo -0.73 2.46 -4.70", "Mo 3.77 -2.65 -4.73", "Mo 5.57 -3.93 -2.61"]}, "run_times": ["the ground state of a slab in VASP, in PBEsol and then RPBE and then r²SCAN (110 atoms): 4,332 s on 16 vCPUs (AMD EPYC).", "a core hole of a slab in VASP, in PBEsol and then RPBE and then r²SCAN, 8 runs (110 atoms): 3,008 to 4,826 s each on 16 vCPUs (AMD EPYC, Intel Xeon)."]}